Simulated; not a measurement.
{"formula": "YRe4Si2", "space_group": "P4_2/mnm", "property": "Bader charges", "method": {"name": "r²SCAN, with Bader's analysis of the density", "program": "our DFT code", "known_error": "In our tests on over 100 crystals, our DFT code's and VASP's mean charges of an element differed by 0.01 e in the median, and by about 0.3 e at most, in perchlorates, where our DFT code's match a calculation with all the electrons."}, "notes": ["A Bader charge is not an oxidation state: in a salt it's usually smaller, and in an alloy it also counts how the atoms share the space.", "Our own script averages the atoms' charges, and gives any maximum of the density on a bond between two like atoms of a non-metal or metalloid to those atoms.", "Electrons between the atoms, as in an electride, count as an atom's unless the density has a maximum there.", "The values leave out spin–orbit coupling."], "caution": "The crystal's structure or ground state is in some doubt; see the notes after the results.", "structure": {"cell": {"a": 7.362, "c": 4.122}, "sites": [["Y", "2a", 0, 0, 0], ["Re", "8i", 0.1576, 0.5938, 0], ["Si", "4f", 0.2908, 0.2908, 0]], "relaxed_in": "r²SCAN", "starting_structure": "a calculated one from the Materials Project"}, "values": {"mean_charges_e": {"Y": 1.74, "Re": -0.42, "Si": -0.03}, "mean_basin_volumes_Å3": {"Y": 13.8, "Re": 17.8, "Si": 13.4}}, "ground_state": {"method": "r²SCAN", "program": "our DFT code", "energy_above_hull_meV_per_atom": 0, "magnetic_order": "none"}, "notes_on_the_results": {"notes": ["The remaining notes are on the crystal's structure and ground state.", "Learned potentials relaxed some other structures of this formula and put them higher, and DFT didn't calculate them, so one may still be lower."]}, "run_times": {"this_property": ["Our DFT code, r²SCAN single point with Bader charges (14 atoms, 384 k-points): 32 s on 4 vCPUs (AMD EPYC)."]}}